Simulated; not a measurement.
{"formula": "KRaEuWO6", "space_group": "F-43m", "property": "band gap", "method": {"name": "HSE06, without phonons or spin–orbit coupling", "program": "dft", "known_error": "We have no test on trivalent europium, whose empty 4f level may set the gap, and in our tests on three chalcogenides of divalent europium, whose gaps start from 4f levels, HSE06 was 1 to 1.5 eV narrower than the measured gap."}, "notes": ["The least direct gap is taken within one spin.", "HSE06's band edges were sought on its k-mesh, at points where the ground state's bands lie at or near their edges, and where its own levels pointed to a narrower gap. So a place that symmetry doesn't fix is usually taken from those bands, and is only rough.", "Spin–orbit coupling, which is left out, splits a partly filled f shell, and may change this gap markedly.", "Coordinates of k are in the reciprocal axes of the conventional cell.", "The remaining notes are on the crystal's structure and ground state.", "Nearly all the compounds of Ra from which the hull is built are copies of like elements' compounds, so a missing competing phase is likelier than usual.", "r²SCAN puts Eu's filled 4f levels too high, which narrows the gap of a compound of divalent Eu or closes it, and its volume can be 5% too small. It also binds trivalent Eu too weakly, by about 0.6 eV for each Eu atom beyond its usual error, in our test against measurement.", "r²SCAN can choose the wrong magnetic order, or give one to a crystal that really has none."], "caution": "The crystal's structure or ground state is in some doubt; see the notes after the results.", "values": {"band_gap_eV": 3.19, "gap_type": "indirect", "valence_top_at": "Γ", "conduction_bottom_at": "L", "least_direct_gap_eV": 3.36, "least_direct_gap_at": "near k = (0.5, 0, 0)", "band_gap_with_spin_orbit_eV": null}, "structure": {"cell": {"a": 8.468}, "sites": [["K", "4a", 0, 0, 0], ["Ra", "4b", 0.5, 0.5, 0.5], ["Eu", "4c", 0.25, 0.25, 0.25], ["W", "4d", 0.75, 0.75, 0.75], ["O", "24g", 0.5222, 0.25, 0.25]], "relaxed_in": "r²SCAN", "starting_structure": "a guess, made by putting other elements into another crystal's structure, with its cell estimated from like compounds, by learned potentials and a fit to DFT's volumes"}, "ground_state": {"method": "r²SCAN", "program": "dft", "energy_above_hull_meV_per_atom": 1, "band_gap_eV": 0.46, "band_gap_with_spin_orbit_eV": 0.42, "magnetic_order": "ferromagnetic", "kind_of_order_is_decided_in_this_method": false}, "notes_on_the_results": {"notes": ["Both edges belong to the majority spin.", "HSE06 with spin–orbit coupling isn't set up here for magnets. The change that the coupling makes in r²SCAN would leave a gap of 3.15 eV, but what it does to this partly filled shell there needn't hold in HSE06.", "The remaining notes are on the crystal's structure and ground state.", "Its Eu has a moment of about 6 μB, which marks it as trivalent, or nearly so. The real trivalent ion has no moment in its ground state, since its orbital moment, which is left out here, cancels its spin. r²SCAN also puts its one empty majority-spin 4f level at or just above the Fermi level, which closes any real gap or makes it far too narrow.", "The magnetic order is undecided, since the lowest states are too close to rank with confidence.", "A distortion to a lower symmetry strains the crystal by up to 0.4%, which is averaged out in the structure that is given."]}, "run_times": {"this_property": ["HSE06 single point (10 atoms, 4×4×4 k-mesh, spin-polarised): 35 s on 16 vCPUs (Intel Xeon)."]}}